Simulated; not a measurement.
{"formula": "V3PdAg", "space_group": "I4mm", "property": "altermagnetism and spin splitting", "method": {"name": "r²SCAN", "program": "dft", "known_error": "Its classing of a given order agreed with a second analysis for all 137 antiferromagnets in our tests, so it is as sure as the calculated order and structure."}, "notes": ["In the calculated order, spins are opposed in all of the V1–V2 pairs at 2.82 Å and in all of the V1–V1 pairs at 3.02 Å. An element's sites are numbered as they come in the structure. The real crystal's pattern can be another.", "The remaining notes are on the crystal's structure and ground state.", "r²SCAN can give a metal moments that are too large, or that the real one lacks, and can choose the wrong order.", "r²SCAN's large moments on V made several metals' volumes over 5% too large in our tests."], "structure": {"cell": {"a": 3.023, "c": 16.025}, "sites": [["V", "2a", 0, 0, 0], ["V", "2a", 0, 0, 0.1761], ["V", "2a", 0, 0, 0.5865], ["Pd", "2a", 0, 0, 0.7719], ["Ag", "2a", 0, 0, 0.3883]], "relaxed_in": "r²SCAN", "starting_structure": "a calculated one from the Open Quantum Materials Database"}, "values": {"is_altermagnet": false, "largest_spin_moment_within_a_sphere_μB": 1.55}, "ground_state": {"method": "r²SCAN", "program": "dft", "energy_above_hull_meV_per_atom": 72, "magnetic_order": "antiferromagnetic"}, "notes_on_the_results": {"notes": ["It isn't an altermagnet, since a translation takes one spin's atoms to the other's, which makes the two spins' bands the same at every k-point. None of the orders that were searched is one."]}}